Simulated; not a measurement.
{"property": "core-level binding energies and their shifts (XPS)", "surface": "amorphous Si₃N₄ with 4.3 NH₂ and 4.3 NH per nm²", "series": ["Core levels after adsorption of compounds of Ru on amorphous Si₃N₄ with 4.3 NH₂ and 4.3 NH per nm², changing the ligands"], "slab": "The slab was cut from a glass that learned NEP potentials quenched from the melt, and that r²SCAN+rVV10 relaxed to zero stress. Its lower part is held, and the cut bonds there are capped with H. The learned PET-MAD-S 1.6 annealed both the glass and the slab's top, and r²SCAN+rVV10 then chose among several forms. Here its cell has 31 Si, 46 N, 28 H, Ru and 4 O in all, on 1.16 nm², which makes 0.86 of the added species per nm². This is one patch of 1.2 nm² of one glass, whose sites differ from each other and from other patches'. Its top has tetrahedra that share an edge, which may be unusually reactive. The clean face is metastable, as a rearranged form of a slab of 105 atoms lies about 2.9 eV lower in r²SCAN+rVV10.", "definition": "A binding energy is the energy that takes one electron out of that atom's core shell, with the other electrons relaxed and the nuclei held, as in the main line of an X-ray photoelectron spectrum (XPS). It counts from the clean face's vacuum level, with the substrate's own lines held where they are on the clean face, as spectra are aligned in practice. A measured spectrum counts from the sample's Fermi level, and so lies several eV lower, so it's the distances between the lines here, the substrate's included, that compare with one. A shift is this line less the other, so that a positive one is a higher binding energy. Its initial-state part is the change in the depth of the shell's Kohn–Sham level without a hole, and its final-state part is the rest, which is negative where the hole is better screened. Satellites, multiplets and vibrations are left out.", "method": "Plane-wave PAW DFT in VASP 6.6.1, in r²SCAN, HSE06 and PBEsol, all on that one structure, with a cutoff of 450 eV, real-space projectors, Gaussian smearing of 0.05 eV, the Γ point, and the Coulomb kernel cut off across the vacuum. The PAW files are Si_GW, N_GW, H, Ru and O. Each energy is the difference of two self-consistent total energies, with and without the hole (ΔSCF). The hole is spherical and has no spin, and the rest of the core is frozen. The runs are spin-polarised, with the total moment held at 0 μB. The electron leaves the slab. Our own classical correction turns the thin slab, with a hole in every cell, into a thick solid with one hole. It treats the hole as a charge in a layered dielectric (after Komsa and Pasquarello, Phys. Rev. Lett. 110, 095505, 2013), whose permittivity is the slab's own answer to a field in r²SCAN. With a hole the bands' fillings are held, with few or no empty bands, so VASP's warnings of too few bands and of their order are expected. The energy is minimised until a step gains under 3 meV, or for at most 21 steps (twice, if those still gain over 30), in PBEsol from the ground state's orbitals, and then in each other functional from the last one's. That aims at the state which grows out of the ground state, though where the hole pulls an empty level down, electrons can drift into it. Charges are Bader's, from critic2, and count the hole's own. They're only a rough guide to a shift, since a hole makes its atom's basin swell, and the border between two atoms of one element moves easily. So a species' gain of Bader electrons overstates what the hole draws from the slab, most of all where its atom is bonded to the surface. A bond here is a distance within about 0.4 Å of the sum of two covalent radii.", "scale": "The calculation gives only differences, so each functional is made to match one measured line of each element, which no shift depends on: Ru 3d5/2 at 280 eV from the Fermi level in ruthenium (as given by the X-Ray Data Booklet), with HSE06 made to match r²SCAN on RuCp2 gas instead; O 1s at 539.9 eV in H2O gas (as given by Ozaki et al., 2016); N 1s at 405.52 eV in NH3 gas (as given by Jana and Herbert, 2023); Si 2p3/2 at 107.1 eV in SiH4 gas (our estimate from the 107.3 eV that Ozaki et al., 2016 give for Si 2p, which we take for the doublet's centre). ", "known_errors": "Our lab check was on OH, water and small molecules on oxides, half of them on TiO₂. r²SCAN missed 14 measured shifts between two lines of one element in one sample by 0.30 eV on average, or 11% of their mean size (HSE06 by 0.31 eV and PBEsol by 0.29 eV), and by 1.1 at most, and had the right sign in 14 of the 14 of 0.2 eV or more. It missed 4 distances between lines of unlike elements by 0.34 eV on average, or 0.16% (HSE06 by 0.26 eV and PBEsol by 0.53 eV), and by 0.5 at most. That met our own marks. It had no case like this one, with such a species on this sort of substrate, so these values' errors may be larger. A transition metal's own line in a compound is less sure: r²SCAN missed 6 measured shifts of Ti, Cr, Fe and Co between gases by 0.45 eV on average, or 18% (HSE06 by 0.30 eV). The scale of Ru is set in a metallic crystal, and carries over to other materials less well. On such scales r²SCAN's binding energies of gases were off from measurements by -0.1 to +0.1 eV for Sn, -1.2 to -0.3 eV for Ti, -1.1 to -0.3 eV for Cr, +0.3 to +0.4 eV for Fe and +0.2 to +0.9 eV for Co (at most 0.3%), and no other element was tested. A distance between such a line and another element's has that error too, and shifts between like compounds should be surer. On the molecules by which we chose the PAW files, r²SCAN's shifts differed on average from those of all-electron PySCF, whose whole core relaxes, by 0.34 eV for Ru (5%; 3 molecules; 0.07 eV in the final-state part alone), 0.03 eV for O (2%; 8 molecules; 0.05 eV in the final-state part alone), 0.04 eV for N (1%; 8 molecules; 0.02 eV in the final-state part alone) and 0.18 eV for Si (7%; 6 molecules; 0.11 eV in the final-state part alone). In tests on a few insulators and semiconductors, a line moved by 0.03 eV on average and 0.16 at most with the holes twice as far apart, at the same coverage (21 holes, in PBEsol); by 0.03 eV on average and 0.10 at most with a thicker slab (9 holes, in PBEsol); by 0.01 eV on average and 0.08 at most with a finer k-mesh (15 holes, in PBEsol); by 0.03 eV on average and 0.13 at most with a cutoff of 600 eV and exact projectors (9 holes, in r²SCAN). Between our thin slabs of one compound, the distance of the substrate's own lines from each other varies by up to about 0.4 eV (0.7 in SrTiO₃). No shift of a surface species from a free molecule was checked against measurements, and such a one also has the error of the face's vacuum level. The lines are for this coverage, and include the field of the species in the other cells. In three PBEsol tests outside metals, a quarter of the coverage moved a line by 0.14 to 0.37 eV, or 14 to 27% of the species' change to the vacuum level. A line also depends on its structure: bonds 0.02 Å shorter moved one molecule's Hf 4f by 0.22 eV.", "doubts_on_the_structure": ["With the adsorbate, r²SCAN+rVV10 has a magnetic state about 0.21 eV lower, which wasn't taken."], "not_calculated": "The lines of 1 further sort of atom in or beside the species.", "substrate": {"about": "Its own lines are of a hole on one atom near the clean slab's middle, which is only 5 Å under its outermost atoms, moved by their initial-state shifts to the mean of that element's atoms there.", "binding_energy_eV": {"Si 2p3/2": {"r²SCAN": 105.23, "HSE06": 105.27, "PBEsol": 105.11}, "N 1s": {"r²SCAN": 401.02, "HSE06": 401.07, "PBEsol": 401.17}}, "standard_deviation_of_those_atoms'_levels_in_r²SCAN_eV": {"Si": 0.29, "N": 0.36}, "electronic_permittivity_in_the_slab's_middle_in_r²SCAN": 4.1, "change_of_the_vacuum_level_from_the_clean_face's_in_r²SCAN_eV": 1.33}, "lines": [{"line": "Ru 3d5/2", "atom": "Ru1", "which_is": "Ru in RuO4, bonded to 4 O, and to N of the surface", "atoms_like_it_with_itself": 1, "bond_lengths_ang": {"O": [1.7, 1.74, 1.91, 1.96], "surface N": [2.36]}, "height_over_the_clean_face's_outermost_heavy_atom_ang": 0.3, "rerun": "So r²SCAN and HSE06 were run again from r²SCAN's own ground state, which stops sooner, with less of that transfer, and those are the values here. Where a transfer is real, the first value may be the better one. PBEsol's correction for the images takes the new dipole too. At first r²SCAN gave 287.82 eV.", "doubt": "Its energy was slow to settle, probably as electrons drifted into a level that the hole pulls down. So every functional's value may include some or all of that transfer, and a measured line may be split, or lie higher. In HSE06 the moments change much with the hole, so that value may include a change of magnetic state. The functionals differ by over 1 eV, which is far more than usual.", "binding_energy_eV": {"r²SCAN": 288.09, "HSE06": 288.58, "PBEsol": 287.51}, "shifts": [{"from": "free RuO4's Ru bonded to 4 O", "eV": {"r²SCAN": -7.56, "HSE06": -7.63, "PBEsol": -7.33}, "initial-state_part_in_r²SCAN_eV": -4.77, "final-state_part_in_r²SCAN_eV": -2.79}], "in_r²SCAN": {"bader_charge_without_and_with_the_hole_e": [1.84, 1.38], "species'_gain_of_bader_electrons_with_the_hole": 0.72, "moment_without_and_with_the_hole_muB": [0.14, 0.1], "correction_for_the_hole's_images_already_included_eV": 2.32}}, {"line": "O 1s", "atom": "O2", "which_is": "O in RuO4, bonded to Ru, and to N of the surface", "atoms_like_it_with_itself": 1, "bond_lengths_ang": {"Ru": [1.91], "surface N": [1.42]}, "height_over_the_clean_face's_outermost_heavy_atom_ang": -0.3, "doubt": "Its energy was slow to settle, probably as electrons drifted into a level that the hole pulls down. So every functional's value may include some or all of that transfer, and a measured line may be split, or lie higher. ", "binding_energy_eV": {"r²SCAN": 536.14, "HSE06": 536.22, "PBEsol": 536.27}, "shifts": [{"from": "free RuO4's O bonded to Ru", "eV": {"r²SCAN": -3.17, "HSE06": -3.15, "PBEsol": -3.14}, "initial-state_part_in_r²SCAN_eV": -1.61, "final-state_part_in_r²SCAN_eV": -1.56}], "in_r²SCAN": {"bader_charge_without_and_with_the_hole_e": [-0.58, -0.41], "species'_gain_of_bader_electrons_with_the_hole": 0.54, "correction_for_the_hole's_images_already_included_eV": 2.39}}, {"line": "O 1s", "atom": "O3", "which_is": "O in RuO4, bonded to Ru, and to Si of the surface", "atoms_like_it_with_itself": 1, "bond_lengths_ang": {"Ru": [1.96], "surface Si": [1.66]}, "height_over_the_clean_face's_outermost_heavy_atom_ang": 0.0, "doubt": "Its energy was slow to settle, probably as electrons drifted into a level that the hole pulls down. So every functional's value may include some or all of that transfer, and a measured line may be split, or lie higher. ", "binding_energy_eV": {"r²SCAN": 534.61, "HSE06": 534.74, "PBEsol": 534.7}, "shifts": [{"from": "free RuO4's O bonded to Ru", "eV": {"r²SCAN": -4.71, "HSE06": -4.64, "PBEsol": -4.72}, "initial-state_part_in_r²SCAN_eV": -3.46, "final-state_part_in_r²SCAN_eV": -1.25}], "in_r²SCAN": {"bader_charge_without_and_with_the_hole_e": [-1.24, -0.79], "species'_gain_of_bader_electrons_with_the_hole": 0.37, "correction_for_the_hole's_images_already_included_eV": 2.41}}, {"line": "O 1s", "atom": "O4", "which_is": "O in RuO4, bonded to Ru", "atoms_like_it_with_itself": 1, "bond_lengths_ang": {"Ru": [1.74]}, "height_over_the_clean_face's_outermost_heavy_atom_ang": 1.8, "rerun": "So r²SCAN and HSE06 were run again from r²SCAN's own ground state, which stops sooner, with less of that transfer, and those are the values here. Where a transfer is real, the first value may be the better one. PBEsol's correction for the images takes the new dipole too. At first r²SCAN gave 533.30 eV.", "doubt": "Its energy was slow to settle, probably as electrons drifted into a level that the hole pulls down. So every functional's value may include some or all of that transfer, and a measured line may be split, or lie higher. The atom has a moment, so its measured line is split by the hole's spin, and this is only about the mean of those parts. In HSE06 the moments change much with the hole, so that value may include a change of magnetic state.", "binding_energy_eV": {"r²SCAN": 533.72, "HSE06": 533.87, "PBEsol": 533.61}, "shifts": [{"from": "free RuO4's O bonded to Ru", "eV": {"r²SCAN": -5.59, "HSE06": -5.51, "PBEsol": -5.81}, "initial-state_part_in_r²SCAN_eV": -3.04, "final-state_part_in_r²SCAN_eV": -2.55}], "in_r²SCAN": {"bader_charge_without_and_with_the_hole_e": [-0.57, -0.46], "species'_gain_of_bader_electrons_with_the_hole": 0.61, "moment_without_and_with_the_hole_muB": [-0.37, -0.05], "correction_for_the_hole's_images_already_included_eV": 2.34}}, {"line": "O 1s", "atom": "O5", "which_is": "O in RuO4, bonded to Ru", "atoms_like_it_with_itself": 1, "bond_lengths_ang": {"Ru": [1.7]}, "hydrogen_bonds": ["accepted from N, 1.97 Å from the H", "accepted from N, 2.11 Å from the H"], "height_over_the_clean_face's_outermost_heavy_atom_ang": 0.6, "rerun": "So r²SCAN and HSE06 were run again from r²SCAN's own ground state, which stops sooner, with less of that transfer, and those are the values here. Where a transfer is real, the first value may be the better one. PBEsol's correction for the images takes the new dipole too. At first r²SCAN gave 534.29 eV.", "doubt": "Its energy was slow to settle, probably as electrons drifted into a level that the hole pulls down. So every functional's value may include some or all of that transfer, and a measured line may be split, or lie higher. ", "binding_energy_eV": {"r²SCAN": 534.49, "HSE06": 534.69, "PBEsol": 534.51}, "shifts": [{"from": "free RuO4's O bonded to Ru", "eV": {"r²SCAN": -4.84, "HSE06": -4.7, "PBEsol": -4.91}, "initial-state_part_in_r²SCAN_eV": -2.61, "final-state_part_in_r²SCAN_eV": -2.23}], "in_r²SCAN": {"bader_charge_without_and_with_the_hole_e": [-0.69, -0.51], "species'_gain_of_bader_electrons_with_the_hole": 0.51, "moment_without_and_with_the_hole_muB": [0.15, 0.03], "correction_for_the_hole's_images_already_included_eV": 2.4}}, {"line": "N 1s", "atom": "N6", "which_is": "surface N bonded to 2 Si, and to O of the species", "atoms_like_it_with_itself": 1, "bond_lengths_ang": {"Si": [1.75, 1.76], "species O": [1.42]}, "height_over_the_clean_face's_outermost_heavy_atom_ang": -1.7, "binding_energy_eV": {"r²SCAN": 402.78, "HSE06": 402.88, "PBEsol": 402.88}, "shifts": [{"from": "the substrate's own line", "eV": {"r²SCAN": 1.76, "HSE06": 1.8, "PBEsol": 1.71}, "initial-state_part_in_r²SCAN_eV": 2.03, "final-state_part_in_r²SCAN_eV": -0.27}], "in_r²SCAN": {"bader_charge_without_and_with_the_hole_e": [-1.3, -1.07], "correction_for_the_hole's_images_already_included_eV": 2.34}}, {"line": "Si 2p3/2", "atom": "Si7", "which_is": "surface Si bonded to 3 N, and to O of the species", "atoms_like_it_with_itself": 1, "bond_lengths_ang": {"N": [1.71, 1.71, 1.79], "species O": [1.66]}, "height_over_the_clean_face's_outermost_heavy_atom_ang": -1.4, "binding_energy_eV": {"r²SCAN": 105.65, "HSE06": 105.72, "PBEsol": 105.49}, "shifts": [{"from": "the substrate's own line", "eV": {"r²SCAN": 0.41, "HSE06": 0.45, "PBEsol": 0.38}, "initial-state_part_in_r²SCAN_eV": 0.14, "final-state_part_in_r²SCAN_eV": 0.27}], "in_r²SCAN": {"bader_charge_without_and_with_the_hole_e": [3.1, 3.11], "correction_for_the_hole's_images_already_included_eV": 2.34}}, {"line": "N 1s", "atom": "N8", "which_is": "surface N bonded to H and 2 Si, and to Ru of the species", "atoms_like_it_with_itself": 1, "bond_lengths_ang": {"H": [1.03], "Si": [1.75, 1.79], "species Ru": [2.36]}, "hydrogen_bonds": ["donated to N, 2.26 Å from the H"], "height_over_the_clean_face's_outermost_heavy_atom_ang": -2.0, "binding_energy_eV": {"r²SCAN": 401.95, "HSE06": 402.07, "PBEsol": 402.01}, "shifts": [{"from": "the substrate's own line", "eV": {"r²SCAN": 0.93, "HSE06": 1.0, "PBEsol": 0.84}, "initial-state_part_in_r²SCAN_eV": 0.96, "final-state_part_in_r²SCAN_eV": -0.03}], "in_r²SCAN": {"bader_charge_without_and_with_the_hole_e": [-1.89, -1.56], "correction_for_the_hole's_images_already_included_eV": 2.29}}, {"line": "Si 2p3/2", "atom": "Si9", "which_is": "surface Si bonded to 4 N", "atoms_like_it_with_itself": 1, "bond_lengths_ang": {"N": [1.73, 1.73, 1.75, 1.76]}, "height_over_the_clean_face's_outermost_heavy_atom_ang": -3.6, "binding_energy_eV": {"r²SCAN": 105.39, "HSE06": 105.47, "PBEsol": 105.24}, "shifts": [{"from": "the substrate's own line", "eV": {"r²SCAN": 0.16, "HSE06": 0.2, "PBEsol": 0.13}, "initial-state_part_in_r²SCAN_eV": 0.24, "final-state_part_in_r²SCAN_eV": -0.08}], "in_r²SCAN": {"bader_charge_without_and_with_the_hole_e": [3.06, 2.96], "correction_for_the_hole's_images_already_included_eV": 2.19}}], "agreement_of_the_functionals": {"shifts_whose_sign_they_agree_on": 9, "shifts_whose_sign_they_disagree_on": 0, "their_mean_span": "0.14 eV, or 4% of the shifts' mean size"}, "clean_face's_top_atoms'_binding_energies_in_r²SCAN_eV": ["N bonded to 2 H and Si, 1.0 Å deep: 402.50", "Si bonded to 4 N, 2.6 Å deep: 105.38", "N bonded to H and 2 Si, 2.2 Å deep: 401.38", "N bonded to 3 Si, 3.2 Å deep: 400.43", "N bonded to 3 Si, 3.0 Å deep: 401.13"], "structure": {"about": "In Å, with z along the outward normal. The atoms with lines are numbered, and the rest of the species and the slab's nearest atoms follow.", "cell_ang": [[10.728, 0.0, 0.0], [0.593, 10.854, 0.0], [0.0, 0.0, 21.0]], "atoms": ["Ru1 0.00 0.00 0.00", "O2 0.69 -1.68 -0.60", "O3 -1.81 0.67 -0.31", "O4 -0.48 -0.77 1.48", "O5 1.20 1.18 0.26", "N6 0.87 -1.98 -1.98", "Si7 -1.61 1.61 -1.66", "N8 -0.26 0.61 -2.26", "Si9 0.30 0.86 -3.90", "H -0.76 -0.29 -2.36", "N -2.93 1.57 -2.75", "N -1.28 3.22 -1.19", "N 1.55 0.00 -4.73", "N -1.00 0.25 -4.84", "Si 2.55 -2.02 -2.46", "N 0.66 2.58 -3.92", "Si -0.26 -3.24 -2.46", "H 1.24 2.83 -0.82", "H 3.21 1.81 0.10", "H -1.30 3.33 -0.18", "H -1.09 -3.13 -0.25", "H -0.44 3.66 -1.54", "H -2.75 -1.39 -1.47", "Si -0.75 0.89 -6.43", "N -1.39 -3.39 -1.18", "N -0.84 -2.84 -4.02", "Si 3.08 0.56 -4.17", "N 0.58 -4.69 -2.73", "N 3.58 -1.80 -1.10", "Si -3.85 0.17 -2.83", "N 3.00 -3.45 -3.33", "N 1.55 3.60 -1.41", "Si 0.09 3.44 -5.35"]}, "run_times": ["the ground state of a slab in VASP, in PBEsol and then r²SCAN and then HSE06, with its answer to a field (110 atoms): 2,162 s on 16 vCPUs (AMD EPYC).", "a core hole of a slab in VASP, in PBEsol and then r²SCAN and then HSE06, 9 runs (110 atoms): 665 to 1,247 s each on 16 vCPUs (Intel Xeon).", "a core hole of a slab in VASP, in r²SCAN and then HSE06, 3 runs (110 atoms): 1,336 to 2,737 s each on 16 vCPUs (AMD EPYC, Intel Xeon)."]}